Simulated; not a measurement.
{"formula": "LuAl3", "space_group": "Pm-3m", "property": "pair of antisites", "of": {"defect": "Al and Lu on each other's sites", "charge": 0}, "method": {"name": "r²SCAN supercell, relaxed in a fixed cell", "program": "dft", "known_error": "It wasn't checked against measurement; in our tests larger cells changed it by up to 0.52 eV, and may change it by more where the two atoms aren't neighbours or leave their sites."}, "notes": ["Two nearby atoms of unlike elements, from among Al and Lu, were exchanged in a supercell of 48 atoms that repeats every 10.2 Å, and all atoms were relaxed in the fixed cell."], "caution": "The crystal's structure or ground state is in some doubt; see the notes after the results.", "structure": {"cell": {"a": 4.159}, "sites": [["Lu", "1a", 0, 0, 0], ["Al", "3c", 0, 0.5, 0.5]], "relaxed_in": "r²SCAN", "starting_structure": "a calculated one from the Materials Project"}, "values": {"energy_to_exchange_two_nearby_atoms_eV": 3.4}, "ground_state": {"method": "r²SCAN", "program": "dft", "energy_above_hull_meV_per_atom": 0, "magnetic_order": "none"}, "notes_on_the_results": {"notes": ["The pair is Al–Lu (2.94 Å), whose exchange takes 3.40 eV.", "The mean distance to the atoms that were nearest to each site goes from 2.94 to 3.00 Å with Lu on Al's site (9 Al and 3 Lu, which end at 2.90 to 3.19 Å) and from 2.94 to 2.89 Å with Al on Lu's site (1 Lu and 11 Al, which end at 2.74 to 3.00 Å).", "A learned potential (PET-OMat) gave DFT its first guess, and found no other low minimum by pushing the atoms around this pair, leaving aside any in which it goes back.", "The remaining notes are on the crystal's structure and ground state.", "Learned potentials relaxed some other structures of this formula and put them higher, and DFT didn't calculate them, so one may still be lower."]}, "run_times": {"this_property": ["The learned potential PET-OMat, relaxations of a supercell with an antisite pair (48 atoms, 1 defect position): 22 s on 16 vCPUs (AMD EPYC).", "r²SCAN relaxation in a fixed cell (48 atoms, 3×3×3 k-mesh, 4 steps): 49 s on 16 vCPUs (Intel Xeon).", "r²SCAN relaxation in a fixed cell (48 atoms, 3×3×3 k-mesh, 4 steps): 4 s on one H100 GPU.", "r²SCAN single point, 2 runs (4 atoms): 8 s (324 k-points) and 13 s (2,304 k-points) on 4 vCPUs (Intel Xeon).", "r²SCAN single point (48 atoms, 192 k-points): 2.6 min on 16 vCPUs (AMD EPYC).", "Together these used 62 vCPU-minutes and 4 s of an H100.", "Its runs, timed or not, include those on the perfect crystal."]}}